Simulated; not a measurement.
{"formula": "SrMoO4", "space_group": "I4_1/a", "property": "the optical frequencies, with the atoms that move in each", "method": {"name": "lattice dynamics at Γ, starting from the crystal as relaxed in rVV10", "program": "VASP 6.6.1", "run_in": "rVV10", "as_run": ["VASP calculated the vibrations at Γ from displacements in rVV10, for the relaxed crystal."], "in_general": "The harmonic frequencies at the zone centre of the primitive cell are calculated in the ground state's own method and magnetic order, for a metal or an insulator. They leave out the longitudinal shift, anharmonicity and the rest of the zone, so they can't show that a crystal is stable. Against 15 or more crystals' measurements, r²SCAN's and HSE06's highest frequency was typically 2 or 3% off, more if soft. Our DFT code gives the force constants, or VASP the forces on displaced atoms, from which our own scripts take them. The scripts impose the crystal's symmetry and the acoustic sum rule, and find the modes."}, "notes": ["VASP calculated the vibrations at Γ from displacements in rVV10, for the relaxed crystal."], "structure": {"origin_choice": 2, "cell": {"a": 5.443, "c": 12.076}, "sites": [["Sr", "4a", 0, 0.25, 0.125], ["Mo", "4b", 0, 0.25, 0.625], ["O", "16f", 0.1389, 0.0119, 0.7069]], "relaxed_in": "rVV10", "starting_structure": "a measured one from the Crystallography Open Database"}, "values": {"lowest_optical_vibration_at_Γ_in_cm⁻¹": 97, "highest_vibration_at_Γ_without_the_longitudinal_shift_in_cm⁻¹": 854}, "notes_on_the_results": {"notes": ["Optical vibrations at Γ in cm⁻¹, each with the element that has the largest share of its kinetic energy: 97 (62% Mo), 112 (×2, 58% Sr), 126 (×2, 78% O), 141 (×2, 38% Mo), 152 (62% Sr), 165 (83% Sr), 166 (×2, 43% Sr), 183 (100% O), 229 (100% O), 233 (×2, 86% O), 252 (86% O), 307 (×2, 85% O), 313 (100% O), 320 (99% O), 354 (94% O), 368 (×2, 92% O), 387 (100% O), 388 (97% O), 758 (82% O), 765 (×2, 79% O), 772 (×2, 78% O), 809 (79% O), 853 (100% O), 854 (100% O). In a polar crystal these are the transverse frequencies.", "Each element's frequency in cm⁻¹, if one of its atoms moved in every primitive cell, all in step, with the other atoms held, as a root mean square over sites and directions: Sr 135, Mo 380 and O 484. The root mean square of all the frequencies at Γ, with the three acoustic ones as zero, is 428 cm⁻¹."]}, "run_times": {"this_calculation": ["VASP, rVV10 forces in one displaced cell for Γ phonons, 10 runs (12 atoms, 75 k-points): 1.8 to 3.5 min each on 16 vCPUs, summing to 27 min."]}}